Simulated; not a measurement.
{"formula": "NaCoH2BP2O9", "space_group": "P2_1/c", "property": "magnetic ground state among collinear orders", "method": {"name": "r²SCAN+U (U = 2.3 eV on Co)", "program": "dft", "known_error": "On oxides and halides with a U in our tests, it told rightly whether a magnet has a net moment or is an antiferromagnet in 158 of 184, missed measured ordered moments by 0.3 μB on average, and gave an order to 10 of 11 that really have none. Its competing phases and elements may have used any of our builds. Put on one zero, their energies agreed within 0.13 meV per atom in nine of ten, but about one magnetic run in fifty ended in another state."}, "notes": ["The moments are spins alone, and a site's is that within a sphere whose radius is about 0.4 of its atom's shortest bond.", "A label such as O4 counts that element's sites, in the structure's order.", "In our tests on oxides, the gap in r²SCAN with a U missed measured ones by 0.5 eV on average, and was about as often too wide as too narrow."], "caution": "Some of these results are doubtful; see the notes after them.", "values": {"magnetic_order": "ferromagnetic", "kind_of_order_is_decided_in_this_method": false, "net_moment_μB_per_formula_unit": 3.0, "magnetisation_T": 0.21, "site_moments_μB": {"Co": 2.62, "O4": 0.04}, "list_of_orders": [{"order": "spins opposed in none of the Co–Co pairs at 3.28 Å, all at 5.07 Å and none at 6.23 Å", "energy_meV_per_magnetic_atom": -0.1}, {"order": "spins opposed in none of the Co–Co pairs at 3.28 Å, all at 5.07 Å and half at 6.23 Å", "energy_meV_per_magnetic_atom": -0.1}, {"order": "parallel spins", "energy_meV_per_magnetic_atom": 0}, {"order": "spins opposed in none of the Co–Co pairs at 3.28 Å, none at 5.07 Å and half at 6.23 Å", "energy_meV_per_magnetic_atom": 0.0}, {"order": "spins opposed in all of the Co–Co pairs at 3.28 Å, none at 5.07 Å and none at 6.23 Å", "energy_meV_per_magnetic_atom": 0.9}]}, "structure": {"cell": {"a": 6.52, "b": 11.348, "c": 9.622, "beta": 107.44}, "sites": [["Na", "4e", 0.0722, 0.187, 0.0527], ["Co", "4e", 0.3815, 0.0758, 0.5992], ["H", "4e", 0.2597, 0.6718, 0.709], ["H", "4e", 0.423, 0.6391, 0.2271], ["B", "4e", 0.2681, 0.5468, 0.3488], ["P", "4e", 0.077, 0.5627, 0.8166], ["P", "4e", 0.4684, 0.1733, 0.9332], ["O", "4e", 0.0324, 0.5481, 0.2748], ["O", "4e", 0.0702, 0.1143, 0.605], ["O", "4e", 0.1046, 0.6557, 0.7014], ["O", "4e", 0.301, 0.5301, 0.9123], ["O", "4e", 0.3065, 0.6441, 0.4541], ["O", "4e", 0.3177, 0.066, 0.9285], ["O", "4e", 0.3642, 0.2248, 0.4835], ["O", "4e", 0.3951, 0.5579, 0.2486], ["O", "4e", 0.4926, 0.6934, 0.7137]], "relaxed_in": "r²SCAN+U (U = 2.3 eV on Co)", "starting_structure": "a calculated one from the Materials Project"}, "ground_state": {"method": "r²SCAN+U", "program": "dft", "energy_above_hull_meV_per_atom": 0}, "notes_on_the_results": {"notes": ["By their coarse meshes of k-points, the list's energies can be several meV off.", "The magnetic order is undecided, since the lowest states are too close to rank with confidence. One of them has opposed spins and no net moment, and the values are for another.", "No state is clearly lower than this one, of those found from 15 collinear starts. The list's distances and energies, per Co, are from rougher runs with fewer k-points, on the structure relaxed from parallel spins. With the full k-points, and relaxed only where that promised a gain, the best other state lies 0.1 meV per Co lower. That is so slight that parallel spins are shown by convention. In the rougher runs, an opposed order at +1.0 meV per Co has a gap in r²SCAN+U that is 0.12 eV wider than parallel spins'. The list leaves out further states, from 0.0 up.", "The electrons with a U may settle in several states, and this is the lowest that a search found in this cell."]}}